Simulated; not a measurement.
{"formula": "YCuSe2", "space_group": "C2/m", "property": "point defect", "of": {"defect": "interstitial Se"}, "method": {"name": "r²SCAN supercell at one k-point, searched from several starting structures in PBEsol, corrected for its size, and set against HSE06's band edges", "program": "VASP 6.6.1, with our DFT code for the band edges and the permittivity, and pydefect 0.10.1 for the correction"}, "notes": ["Charges from 0 to −2 were calculated, in a supercell of 48 atoms whose images lie 9.6 Å apart. There, at one mean-value k-point, away from Γ, VASP relaxed nine defect structures with PBEsol, and then, with r²SCAN, the best at each charge that the defect held. A relaxation stops, often at its first step in the second functional, once it is predicted to gain under 4 meV more in the first or 8 meV in the second, and that gain is counted. One that runs out of steps may have up to 50 meV left. The size correction (after Kumagai and Oba) uses a static permittivity of 11.2 to 15.9 by axis.", "The remaining notes are on the crystal's structure and ground state.", "r²SCAN puts Cu's and Ag's filled d levels too high, so such a compound's gap is typically 0.6 to 1.1 eV too narrow, and can close."], "caution": "Some of these results are doubtful; see the notes after them.", "values": {"host_band_gap_eV": 1.97, "stable_charges": [0, -1, -2], "further_charges_may_be_stable": true, "transition_levels": [{"charges": "0/-1", "above_valence_band_eV": 1.67, "below_conduction_band_eV": 0.3}, {"charges": "-1/-2", "above_valence_band_eV": 1.86, "below_conduction_band_eV": 0.11}], "formation_energy_with_fermi_level_at_valence_band_top_eV": {"0": 2.35, "-1": 4.02, "-2": 5.88}, "formation_energy_with_fermi_level_in_mid_gap_eV": 2.35, "growth_for_these_energies": {"favours_the_defect": "most", "chemical_potentials_from_elements_at_0_K_eV": {"Se": -0.48}, "in_equilibrium_with": ["elemental Cu", "solid Cu₃Se₂ from the Materials Project"]}, "unpaired_electrons": {"0": 0, "-1": 1, "-2": 0}, "capture_of_a_carrier": {"charge_before": -1, "captures": "hole", "zero_phonon_line_eV": 1.67, "relaxation_energy_eV": 0.78, "mean_phonon_energy_meV": 16, "huang_rhys_factor": 49.4, "classical_barrier_to_nonradiative_capture_eV": 0.25, "emission_peak_if_radiative_eV": 0.88, "emission_width_at_300_K_eV": 0.48}}, "structure": {"cell": {"a": 14.556, "b": 4.07, "c": 7.088, "beta": 117.98}, "sites": [["Y", "4i", 0.2496, 0, 0.255], ["Cu", "4i", 0.0642, 0, 0.4056], ["Se", "4i", 0.1267, 0, 0.7954], ["Se", "4i", 0.3805, 0, 0.7058]], "relaxed_in": "r²SCAN", "starting_structure": "a guess, made by putting other elements into another crystal's structure, and relaxing or resizing it with learned potentials"}, "ground_state": {"method": "r²SCAN", "program": "our DFT code", "energy_above_hull_meV_per_atom": 3, "magnetic_order": "none"}, "notes_on_the_results": {"notes": ["Aligned by the mean electrostatic potential, HSE06's valence-band top lies 0.46 eV below r²SCAN's, and its conduction-band bottom 0.09 eV above r²SCAN's, whose gap is 1.42 eV with the supercell's settings. Unless it is said below, a deep level stays put while those edges move, so its depth changes by that edge's shift.", "At a charge of −2, it has 1 Cu at 2.41 Å and 2 Y at 2.72 to 2.82 Å. At a charge of −1, with one unpaired electron and 56% of the atoms' spin on three Se, it has 3 Y at 2.68 to 2.87 Å and 4 Se at 2.78 to 3.16 Å. At a charge of 0, it has 2 Se at 2.53 to 2.68 Å and 2 Y at 2.67 to 3.05 Å, and one Se atom has moved 0.7 Å away from it.", "These energies put the crystal 3 meV per atom above its competing phases of other formulas, which is within the functional's error, so it is taken as level with them, which narrows the chemical potentials' range or fixes them. From its element at 0 K, whatever else that would form, it costs 0.48 eV less.", "At a charge of −1 the defect can capture a hole from the valence-band top, which frees 1.67 eV. The atoms then move, by 7.6 amu^½ Å in mass-weighted distance, and give 0.78 eV to phonons, so the emission peaks at 0.88 eV. Of that relaxation, 0.08 eV is the correction for the cell's size, mostly for the ions' polarisation beyond it. The motion and its forces are only those within the cell. By the forces that set off that motion, the phonons' mean energy is 16 meV, and so the Huang–Rhys factor is 49. That makes the band 0.26 eV wide at half its height in the cold, and 0.48 eV at 300 K. The two states' parabolas cross 0.25 eV up, which is the classical barrier to capture without light. Any error in HSE06's gap passes into these energies. Stiff modes rule the phonons' mean energy, so the Huang–Rhys factor is a lower bound. In our tests in GaN, this method's emission peaks were 0.15 to 0.9 eV too low.", "No run was made at a positive charge, since the search stops where PBEsol shows no level of the defect's own for more holes, so such a state isn't ruled out. That near the conduction-band bottom, and at so high a charge, (−1/−2) may not lie in the gap at all, given the error of the correction for the cell's size.", "The charge −1 is stable by only 0.10 eV, which is within this method's error, so it may not be stable at all. Each charge's spin was chosen at a k-point that splits degenerate levels, and in PBEsol unless another came close there, so a higher one may be the true one. Only its likeliest places were calculated, so a lower one may have been missed. Only the nearest neighbours are listed, so longer bonds may be left out."], "on_the_method": {"known_error": "This sort of defect wasn't checked systematically, but donors' levels deeper than 0.1 eV were 0.4 eV from measured ones on average, and anion vacancies' 0.6 eV; formation energies were 0.5 eV off for Schottky and Frenkel pairs, nearly all in halides, and a like calculation of neutral oxygen vacancies was 0.8 eV off."}}, "run_times": {"this_property": ["Our DFT code, r²SCAN single point (8 atoms, 48 k-points): 8 s on 4 vCPUs (Intel Xeon).", "Our DFT code, HSE06 single point with band energies (8 atoms, 108 k-points, bands at 2 k-points): 66 s on 16 vCPUs (AMD EPYC).", "Our DFT code, r²SCAN single point with band energies (8 atoms, 108 k-points, bands at 4 k-points): 11 s on 4 vCPUs (Intel Xeon).", "Our DFT code, r²SCAN DFPT Γ-point phonons, permittivity and Born charges with their ground state (8 atoms, 135 k-points, further k-points of its own for the field's response): 59 s on 16 vCPUs (AMD EPYC).", "pydefect, finite-size charge corrections, 13 runs: 2 to 5 s each on 4 vCPUs, summing to 41 s.", "Its runs, timed or not, include those on the perfect crystal, and any on an element, but not those behind its hull of competing phases."]}}